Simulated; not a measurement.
{"formula": "ScCo2SiB", "space_group": "I4mm", "property": "band gap", "method": {"name": "HSE06, without phonons or spin–orbit coupling", "program": "dft", "known_error": "In our tests HSE06 closed several narrow gaps, of up to 0.3 eV, and an optical one of 0.75 eV. A zero can also be false where the real crystal has a lower symmetry."}, "notes": ["The remaining notes are on the crystal's structure and ground state.", "r²SCAN puts the magnetic metals Cr, Fe and Co too low in energy beside many of their compounds, so one that has been made can seem unstable, most of all where that element is among its competing phases."], "structure": {"cell": {"a": 3.616, "c": 8.876}, "sites": [["Sc", "2a", 0, 0, 0], ["Co", "4b", 0, 0.5, 0.2306], ["Si", "2a", 0, 0, 0.3751], ["B", "2a", 0, 0, 0.6207]], "relaxed_in": "r²SCAN", "starting_structure": "a calculated one from the Open Quantum Materials Database"}, "values": {"band_gap_eV": 0.0}, "ground_state": {"method": "r²SCAN", "program": "dft", "energy_above_hull_meV_per_atom": 22, "band_gap_eV": 0.0, "magnetic_order": "none"}, "run_times": {"this_property": ["HSE06 single point with band energies (5 atoms, 243 k-points, bands at 9 k-points): 13 s on 16 vCPUs (AMD EPYC)."]}}